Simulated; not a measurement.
{"formula": "Li2FeGaO4", "space_group": "P2/m", "property": "magnetocrystalline anisotropy and orbital moments", "method": {"name": "r²SCAN with spin–orbit coupling, in the projected form, by second variation", "program": "dft", "known_error": "On insulators with first-row d³ or high-spin d⁵ ions in our tests, it missed the measured anisotropy by up to 0.35 meV per magnetic atom. On eight of those in the DFT code, second variation missed by up to 0.13 meV, which was half of that crystal's measured value, and gave the wrong sign for one with a tiny anisotropy. r²SCAN has no unique form for spins that can tilt. On 60 random magnets with small cells, in the DFT code but with older PAW data and coarser k-meshes, the spin–orbit part in its multicollinear form, which we trust less, differed from the projected form's by a median of 21%, and had the other sign for 6. In the projected form, second variation came within 10% of self-consistent runs for 56 of the 58 of those that had both."}, "notes": ["The anisotropy is for 0 K, and includes the dipolar energy. We haven't tested the orbital moments against measurements.", "An element's sites are numbered as they come in the structure.", "The remaining notes are on the crystal's structure and ground state.", "In our tests on oxides, the gap in r²SCAN with a U missed measured ones by 0.5 eV on average, and was about as often too wide as too narrow.", "r²SCAN+U can choose the wrong magnetic order, or give one to a crystal that really has none."], "caution": "Some of these results are doubtful; see the notes after them.", "structure": {"cell": {"a": 5.092, "b": 2.929, "c": 5.11, "beta": 109.51}, "sites": [["Li", "1a", 0, 0, 0], ["Li", "1e", 0.5, 0.5, 0], ["Fe", "1f", 0, 0.5, 0.5], ["Ga", "1g", 0.5, 0, 0.5], ["O", "2m", 0.2475, 0, 0.7286], ["O", "2n", 0.2626, 0.5, 0.2743]], "relaxed_in": "r²SCAN+U (U = 2.5 eV on Fe)", "starting_structure": "a calculated one, made by putting other elements into a structure from the Materials Project or the Crystallography Open Database and relaxing it with the learned potential PET-OMat"}, "values": {"anisotropy_constant_MJ_per_m3": 0.22, "anisotropy_energy_meV_per_magnetic_atom": 0.1, "easy_axis": "b", "hard_axis": "[1 0 0.42]", "direction_is_clear_of_the_known_error": false, "orbital_moments_μB": {"spins along b": {"Fe": 0.015}, "spins along [−0.10 0 1]": {"Fe": 0.016}}}, "ground_state": {"method": "r²SCAN+U", "program": "dft", "energy_above_hull_meV_per_atom": 39, "magnetic_order": "antiferromagnetic"}, "notes_on_the_results": {"notes": ["In the calculated order, spins are parallel out to 2.93 Å, and opposed in all of the Fe–Fe pairs at 5.09 Å and in none at 5.11 Å. The real crystal's pattern can be another.", "Spin–orbit coupling is added to the collinear state by second variation. In r²SCAN the spin moments within atomic spheres are Fe ±3.93, O1 ±0.23, O2 ±0.10 μB. This calculation leaves out the U, so its moments and gap differ from the ground state's. Without spin–orbit coupling, and on a rough k-mesh, the gap is about 1.2 eV.", "The easiest direction comes out as b. Spins along [−0.10 0 1] cost 0.100 meV per magnetic atom more, and along [1 0 0.42], the hardest, 0.181. The barrier between the first two is K = 0.224 MJ/m³. In our tests on insulators semilocal functionals have missed by as much as this K, so which direction is easiest is in some doubt.", "In meV per magnetic atom, the energy along [−0.10 0 1] less that along b is made of −0.017 from spin–orbit coupling in second variation and +0.118 from the dipolar fields between the atoms (without a sample's shape). Half the change in each element's spin–orbit energy is Li +0.000, Fe −0.001, Ga −0.005, O −0.010. That splits what two elements cause together equally between them, and would add up to the first part if second order were exact.", "Orbital moments are means over a site's atoms, projected on orthogonalised (Löwdin) atomic orbitals, in second variation, and positive where parallel to the atom's spin.", "The dipolar part is summed over the spin density of the run without spin–orbit coupling. It leaves out each atom's field on itself, taking an atom to be all the points that lie nearest to it. With touching spheres as the atoms, it would be +0.114 meV per magnetic atom, in place of +0.118.", "In its projected form, r²SCAN sees the spin density only along the direction that is being tested, so a tilt of the spins away from that direction has no exchange field.", "The finest k-mesh has 560 points, with a smearing of 0.05 eV. The directions are compared by their free energies at that smearing. The PAW data and the cutoff, of 594 eV, are the defaults of the DFT code."]}, "run_times": {"this_property": ["r²SCAN single point (16 atoms, 70 k-points, spin-polarised): 7 s on 4 vCPUs (Intel Xeon).", "NumPy and SciPy, dipolar sum over the spin density: 6 s on 4 vCPUs (Intel Xeon).", "r²SCAN single point with force-theorem magnetic anisotropy, continued from the converged state, 2 runs (16 atoms, 70 k-points, spin-polarised): 36 s and 1.9 min (560-point k-mesh for the non-self-consistent bands) on 4 vCPUs (Intel Xeon).", "Together these used 11 vCPU-minutes."]}}